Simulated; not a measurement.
{"formula": "Ba2MgBiSb", "space_group": "Cmc2_1", "property": "Seebeck coefficient against doping and temperature", "of": {"carriers": "holes"}, "method": {"name": "Boltzmann equation at a constant relaxation time, on r²SCAN's bands with spin–orbit coupling and without rVV10", "program": "The DFT code and BoltzTraP2 26.3.1", "known_error": "In our tests on 18 doped crystals with gaps under 1 eV in r²SCAN, it missed 76 measured coefficients by 24 μV/K in the median, and nine in ten by under 100. Our checks add no k-points between the lines that a note describes, so a value can occasionally be off by several times what they show, above all where many bands cross near an edge, as in a supercell."}, "notes": ["Each mass is that of one parabolic band with as many holes and the same conductivity or Seebeck coefficient. Those are of the holes alone, and count the undoped crystal's own among them.", "The values without an axis are for grains of all orientations side by side.", "While one sign of carrier conducts, the coefficient depends on how the relaxation time changes with energy, and not on its length. The second set of values has scattering in proportion to the density of states, which in doped crystals missed measurements by more, nearly always falling short, and sometimes had the wrong sign.", "The highest power factor is sought among the dopings of 10¹⁷ to 10²¹ per cm³ that give the coefficient the carriers' own sign, and leave the Fermi level within 0.5 eV of the gap.", "Doping only moves the Fermi level in the static crystal's bands, which is crude at 10²¹ per cm³. Phonon drag and polarons are left out, and whether the crystal can be so doped or so heated isn't calculated.", "The remaining notes are on the crystal's structure and ground state.", "The ground state's two gaps alone don't show whether spin–orbit coupling has inverted the bands.", "Without spin–orbit coupling, the gap in r²SCAN+rVV10 of a compound of Pb, Bi or Po can be far wider than the real one, as it is in PbTe and Bi₂Te₃.", "With spin–orbit coupling a gap in r²SCAN+rVV10 is usually too narrow, unless the bands are inverted, so it needn't be nearer the real one than the gap without."], "caution": "Some of these results are doubtful; see the notes after them.", "values": {"net_doping_per_cm3": [1e+18, 1e+19, 1e+20, 1e+21], "seebeck_coefficient_microvolt_per_K": {"300 K": [416, 233, 97, 20], "600 K": [535, 342, 167, 45], "900 K": [248, 396, 217, 70]}, "seebeck_coefficient_with_scattering_by_density_of_states_microvolt_per_K": {"300 K": [326, 148, 47, -11], "600 K": [444, 254, 95, -14], "900 K": [92, 307, 138, -3]}, "seebeck_coefficient_by_axis_microvolt_per_K": {"a": {"300 K": [407, 223, 91, 22], "600 K": [524, 333, 161, 46], "900 K": [142, 386, 212, 71]}, "b": {"300 K": [410, 228, 96, 18], "600 K": [530, 336, 161, 36], "900 K": [432, 393, 208, 58]}, "c": {"300 K": [463, 275, 113, 20], "600 K": [569, 375, 190, 52], "900 K": [280, 423, 239, 80]}}, "conductivity_over_relaxation_time_1e18_per_ohm_m_s": {"300 K": [0.061, 0.57, 4.8, 26], "600 K": [0.048, 0.47, 4.3, 24], "900 K": [0.071, 0.39, 3.6, 22]}, "conductivity_over_relaxation_time_by_axis_1e18_per_ohm_m_s": {"a": {"300 K": [0.095, 0.88, 6.7, 34], "600 K": [0.07, 0.68, 5.9, 32], "900 K": [0.11, 0.55, 4.9, 28]}, "b": {"300 K": [0.062, 0.57, 4.7, 22], "600 K": [0.047, 0.46, 4.1, 20], "900 K": [0.056, 0.37, 3.4, 18]}, "c": {"300 K": [0.025, 0.26, 3.0, 23], "600 K": [0.028, 0.28, 2.9, 21], "900 K": [0.047, 0.26, 2.6, 18]}}, "undoped_seebeck_coefficient_microvolt_per_K": {"300 K": -116, "600 K": -105, "900 K": -97}, "undoped_seebeck_coefficient_with_scattering_by_density_of_states_microvolt_per_K": {"300 K": -197, "600 K": -241, "900 K": -204}, "undoped_seebeck_coefficient_by_axis_microvolt_per_K": {"a": {"300 K": -288, "600 K": -239, "900 K": -209}, "b": {"300 K": 473, "600 K": 270, "900 K": 220}, "c": {"300 K": -322, "600 K": -108, "900 K": -74}}, "undoped_conductivity_over_relaxation_time_1e18_per_ohm_m_s": {"300 K": 1.1e-06, "600 K": 0.0034, "900 K": 0.064}, "undoped_conductivity_over_relaxation_time_by_axis_1e18_per_ohm_m_s": {"a": {"300 K": 2e-06, "600 K": 0.006, "900 K": 0.11}, "b": {"300 K": 7.8e-07, "600 K": 0.0022, "900 K": 0.037}, "c": {"300 K": 5.6e-07, "600 K": 0.002, "900 K": 0.041}}, "undoped_carriers_of_each_sign_per_cm3": {"300 K": 8400000000000.0, "600 K": 3e+16, "900 K": 6.6e+17}, "fermi_level_below_the_valence_band_top_eV": {"300 K": [-0.06, 0.01, 0.12, 0.36], "600 K": [-0.18, -0.06, 0.09, 0.35], "900 K": [-0.32, -0.16, 0.03, 0.32]}, "conductivity_mass_in_electron_masses": {"300 K": [0.47, 0.49, 0.59, 1.1], "600 K": [0.58, 0.59, 0.66, 1.2], "900 K": [0.72, 0.72, 0.78, 1.3]}, "seebeck_mass_in_electron_masses": {"300 K": [0.55, 0.59, 0.75, 0.68], "600 K": [0.7, 0.71, 0.77, 0.76], "900 K": [0.77, 0.77, 0.8, 0.8]}, "highest_power_factor_over_relaxation_time_1e10_W_per_m_K2_s": {"300 K": 4.6, "600 K": 12, "900 K": 19}, "doping_at_that_power_factor_per_cm3": {"300 K": 7e+19, "600 K": 1e+20, "900 K": 2e+20}, "seebeck_coefficient_at_that_power_factor_microvolt_per_K": {"300 K": 112, "600 K": 143, "900 K": 162}, "gap_of_these_bands_eV": 0.71}, "structure": {"cell": {"a": 4.957, "b": 18.597, "c": 8.423}, "sites": [["Ba", "4a", 0, 0.033, 0], ["Ba", "4a", 0, 0.2022, 0.3171], ["Mg", "4a", 0, 0.4085, 0.145], ["Bi", "4a", 0, 0.1693, 0.7258], ["Sb", "4a", 0, 0.44, 0.7946]], "relaxed_in": "r²SCAN+rVV10", "starting_structure": "a calculated one from the Open Quantum Materials Database"}, "ground_state": {"method": "r²SCAN+rVV10", "program": "dft", "energy_above_hull_meV_per_atom": 5, "magnetic_order": "none"}, "notes_on_the_results": {"notes": ["The undoped crystal's own electrons and holes change the coefficient by 10 μV/K or more up to 10¹⁸ per cm³ at 900 K, and the second set's often at heavier doping and lower temperature too. Those values hang on the gap, and on giving electrons and holes the same relaxation time. r²SCAN usually makes a gap too narrow. HSE06 gives these bands a gap of 0.82 eV.", "The bands have a gap of 0.71 eV, against a gap of 1.02 eV without spin–orbit coupling.", "Within 0.3 eV of their top, the valence bands have maxima at Γ (one valley) and at Γ (one valley, in one spin–orbit branch, 0.07 eV lower). Where the coupling parts the spins, a valley that is named for a point may lie beside it.", "The sums count the calculated bands' states within 1.2 eV of the band edges, with BoltzTraP2's limit on the Fermi function's argument (fd._FD_XMAX) set to 60. For the second set, our script finds the mean squared velocity at each energy in bins of 0.005 meV, on up to eight randomly shifted k-meshes.", "BoltzTraP2 interpolated the bands from 311 k-points that symmetry leaves distinct, and misses further points near the edges by about 1 meV. The crystal's lattice planes lie up to 9.3 Å apart, so each k-point near a band edge was put on a line of 16 across the zone, at right angles to those planes. As a check, the sums were repeated with lines of half as many, and with a Fourier series that is smoother from one line to the next, each time with other random shifts. That changes the given tables of Seebeck coefficients and conductivities by 2% or less, with a coefficient's size taken as at least 86 μV/K and at most 500.", "The undoped values hang on the gap, and the coefficient above all on the assumption that electrons and holes have the same relaxation time. At 300 and 600 K they hold only for a perfect crystal, since a real one's defects can outnumber so few carriers."]}, "run_times": {"this_property": ["r²SCAN single point, 2 runs (10 atoms): 15 s (24 k-points) and 37 s (144 k-points) on 4 vCPUs (AMD EPYC).", "r²SCAN single point with band energies, 2 runs (10 atoms, 24 k-points): 18 s (bands at 9 k-points) and 37 s (bands at 47 k-points) on 4 vCPUs (AMD EPYC).", "r²SCAN+SOC single point with band energies, 3 runs (10 atoms, 24 k-points): from 33 s (bands at 34 k-points) to 45 s (bands at 57 k-points) on 16 vCPUs (AMD EPYC), summing to 1.9 min.", "r²SCAN+SOC single point with band energies (10 atoms, 24 k-points, bands at 183 k-points): 4.8 min on 16 vCPUs (Intel Xeon).", "BoltzTraP2, band interpolation and Boltzmann transport, 3 runs (10 atoms, 20 bands): from 10 s (209 irreducible k-points) to 11 s (311 irreducible k-points) on 4 vCPUs (AMD EPYC), summing to 32 s.", "BoltzTraP2, band interpolation and search for valleys (10 atoms, 20 bands, 134 irreducible k-points): 3 s on 4 vCPUs (AMD EPYC).", "Together these used 2.0 vCPU-hours."]}}